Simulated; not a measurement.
{"formula": "Ta2Nb5V", "space_group": "I4/mmm", "property": "Bader charges", "method": {"name": "r²SCAN, with Bader's analysis of the density", "program": "our DFT code", "known_error": "In our tests on over 100 crystals, our DFT code's and VASP's mean charges of an element differed by 0.01 e in the median, and by about 0.3 e at most, in perchlorates, where our DFT code's match a calculation with all the electrons."}, "notes": ["Sites are numbered by element in the order of the structure's list, and are given only where an element's atoms differ by 0.05 e or more.", "A Bader charge is not an oxidation state: in a salt it's usually smaller, and in an alloy it also counts how the atoms share the space.", "Our own script averages the atoms' charges, and gives any maximum of the density on a bond between two like atoms of a non-metal or metalloid to those atoms.", "Electrons between the atoms, as in an electride, count as an atom's unless the density has a maximum there.", "The values leave out spin–orbit coupling.", "The remaining notes are on the crystal's structure and ground state.", "r²SCAN can give a metal moments that are too large, or that the real one lacks, and can choose the wrong order."], "structure": {"cell": {"a": 4.631, "c": 13.145}, "sites": [["Ta", "4e", 0, 0, 0.2503], ["Nb", "2a", 0, 0, 0], ["Nb", "8g", 0, 0.5, 0.1227], ["V", "2b", 0, 0, 0.5]], "relaxed_in": "r²SCAN", "starting_structure": "a calculated one from the Alexandria database"}, "values": {"mean_charges_e": {"Ta": -0.15, "Nb": 0.01, "V": 0.25}, "charges_of_unlike_sites_e": {"Nb1": -0.09, "Nb2": 0.03}, "mean_basin_volumes_Å3": {"Ta": 18.9, "Nb": 17.8, "V": 14.0}}, "ground_state": {"method": "r²SCAN", "program": "our DFT code", "energy_above_hull_meV_per_atom": 49, "magnetic_order": "antiferromagnetic"}, "run_times": {"this_property": ["Our DFT code, r²SCAN single point with Bader charges (16 atoms, 392 k-points, spin-polarised): 78 s on 16 vCPUs (Intel Xeon)."]}}